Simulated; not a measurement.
{"formula": "Mg6GaSi", "space_group": "Amm2", "property": "plasma frequency and Fermi velocity", "method": {"name": "r²SCAN", "program": "The DFT code and BoltzTraP2 26.3.1", "known_error": "In our tests on 28 metals, its plasma frequencies missed the measured ones by 13% in the median and were mostly too high, most of all in the magnets Fe and FeSn, at 1.7 and 2.6 times the measured."}, "notes": ["BoltzTraP2 interpolated the bands from 531 irreducible k-points. The sums over the Fermi surface are at 300 K, without spin–orbit coupling. The plasma frequency is Drude's, unscreened. All electrons are taken to have one mean free path λ, which isn't calculated. Correlations that make electrons heavier are left out."], "structure": {"cell": {"a": 4.341, "b": 7.777, "c": 9.592}, "sites": [["Mg", "2a", 0, 0, 0], ["Mg", "2b", 0.5, 0, 0.2227], ["Mg", "4d", 0, 0.203, 0.724], ["Mg", "4e", 0.5, 0.2065, 0.4921], ["Ga", "2a", 0, 0, 0.415], ["Si", "2b", 0.5, 0, 0.8079]], "relaxed_in": "r²SCAN", "starting_structure": "a calculated one from the Alexandria database"}, "values": {"plasma_frequency_eV": 5.41, "rms_fermi_velocity_1e5_m_per_s": 7.69, "resistivity_times_mean_free_path_1e-16_ohm_m2": 14.1, "lowest_plasma_frequency_eV": 4.84, "highest_plasma_frequency_eV": 6.29, "resistivity_times_mean_free_path_along_best_axis_1e-16_ohm_m2": 11.6, "resistivity_times_mean_free_path_along_worst_axis_1e-16_ohm_m2": 15.9}, "ground_state": {"method": "r²SCAN", "program": "dft", "energy_above_hull_meV_per_atom": 98, "magnetic_order": "none"}, "notes_on_the_results": {"notes": ["The plasma frequency is 6.29 eV along c, 4.98 along b and 4.84 along a, with a root mean square of 5.41. On their own k-mesh, these sums have 0.38 states per eV and atom at the Fermi level.", "The resistivity times λ is 11.6 × 10⁻¹⁶ Ω m² along c, 15.6 along b and 15.9 along a, with a harmonic mean of 14.1."]}, "run_times": {"this_property": ["r²SCAN single point with band energies (8 atoms, 288 k-points, bands at 88 k-points): 30 s on 4 vCPUs (Intel Xeon).", "r²SCAN single point with band energies, 4 runs (8 atoms, 288 k-points): from 12 s (bands at 225 k-points) to 32 s (bands at 531 k-points) on 16 vCPUs (Intel Xeon), summing to 89 s.", "BoltzTraP2, band interpolation and Boltzmann transport, 3 runs (8 atoms, 6 bands): from 8 s (88 irreducible k-points) to 8 s (531 irreducible k-points) on 4 vCPUs (AMD EPYC), summing to 24 s.", "Together these used 27 vCPU-minutes."]}}